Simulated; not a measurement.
{"formula": "Ta4WGeB2", "space_group": "I4/mcm", "property": "orbital make-up of the electronic states", "method": {"name": "r²SCAN, with Löwdin's projections of the states", "program": "our DFT code", "known_error": "In our tests on 61 crystals, our DFT code and VASP agreed within 0.05 eV on a centre and 1 point on a share nine times in ten, but another choice of orbitals often changes a share by 10 to 60% of itself, and typically moves a centre by 0.1 eV, or by 0.3 for an early metal's d and 0.7 for a metal's p."}, "notes": ["Our DFT code projects the states on free atoms' orbitals, made orthogonal by Löwdin's method, and our own script averages over energy, so counts and shares are approximate.", "A shell's centre is the mean energy of the middle 80% of its filled states, over all its element's atoms, and its marks are the means around their 10% and 90% points. Its count includes its share of the bonds, so a formally empty shell has one too.", "Energies are from the Fermi level, and states are counted down to −17 eV. A shell may have gaps between its marks, so its centre is a mean and needn't be a level. Weight in a distant band can pull a mark far out, and the centre too.", "Densities of states are of both spins, and are converged to about 5%, except beside narrow peaks and in dips. Those at the Fermi level are averaged over about 0.1 eV, so beside a steep edge they take in its tail.", "The rest of the states lies in shells that aren't named, such as most elements' outer s, or in no orbital, as between the atoms. Most metals' empty p shells aren't projected on, so their neighbours' counts and shares take in part of that weight.", "These states are calculated without spin–orbit coupling, which would split Ta 5d and W 5d."], "values": {"filled_shells": {"Ta 5d": {"electrons_per_atom": 4.0, "centre_eV": -3.06, "lower_mark_eV": -7.0, "upper_mark_eV": -1.1}, "W 5d": {"electrons_per_atom": 4.9, "centre_eV": -3.33, "lower_mark_eV": -6.7, "upper_mark_eV": -1.6}, "Ge 4s": {"electrons_per_atom": 1.2, "centre_eV": -10.41, "lower_mark_eV": -11.5, "upper_mark_eV": -6.2}, "Ge 4p": {"electrons_per_atom": 3.0, "centre_eV": -4.41, "lower_mark_eV": -6.7, "upper_mark_eV": -2.4}, "B 2p": {"electrons_per_atom": 2.6, "centre_eV": -4.23, "lower_mark_eV": -7.4, "upper_mark_eV": -2.1}}, "states_at_the_fermi_level_per_eV_per_atom": 0.22, "mean_states_per_eV_per_atom_in_ranges_from_the_fermi_level": {"−1.5 to 0 eV": 0.32, "−0.3 to 0 eV": 0.12, "0 to 0.3 eV": 0.31, "0 to 1.5 eV": 0.41}, "shares_at_the_fermi_level_percent": {"Ta 5d": 74, "W 5d": 13, "B 2p": 7, "Ge 4p": 1, "Ge 4s": 1, "the rest": 4}, "states_at_the_fermi_level_per_eV_per_atom_of_its_element": {"Ta 5d": 0.32, "W 5d": 0.23, "Ge 4s": 0.01, "Ge 4p": 0.022, "B 2p": 0.057}}, "structure": {"cell": {"a": 6.185, "c": 11.596}, "sites": [["Ta", "16l", 0.166, 0.666, 0.1378], ["W", "4c", 0, 0, 0], ["Ge", "4a", 0, 0, 0.25], ["B", "8h", 0.3786, 0.8786, 0]], "relaxed_in": "r²SCAN", "starting_structure": "a calculated one, made by putting other elements into a structure from the Materials Project or the Crystallography Open Database and relaxing it with the learned potential PET-OMat"}, "ground_state": {"method": "r²SCAN", "program": "our DFT code", "energy_above_hull_meV_per_atom": 0, "magnetic_order": "none"}, "notes_on_the_results": {"notes": ["Within 1.5 eV of the Fermi level the density of states, per eV and atom and averaged over about 0.1 eV, is highest (0.64) at −1.45 eV. It stays above half of that from −2.88 to −0.78 eV, which reaches beyond those 1.5 eV. Within 1.5 eV of the Fermi level it is lowest (0.098) at −0.20 eV."]}, "run_times": {"this_property": ["Our DFT code, r²SCAN single point with density of states (16 atoms, 7×7×7 k-mesh, 12×12×12 k-mesh for the density of states): 24 s on 16 vCPUs (AMD EPYC)."]}}